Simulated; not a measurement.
{"formula": "KZnNpS3", "space_group": "Cmcm", "property": "Bader charges", "method": {"name": "r²SCAN+rVV10, with Bader's analysis of the density", "program": "our DFT code", "known_error": "In our tests on over 100 crystals, our DFT code's and VASP's mean charges of an element differed by 0.01 e in the median, and by about 0.3 e at most, in perchlorates, where our DFT code's match a calculation with all the electrons."}, "notes": ["A Bader charge is not an oxidation state: in a salt it's usually smaller, and in an alloy it also counts how the atoms share the space.", "Our own script averages the atoms' charges, and gives any maximum of the density on a bond between two like atoms of a non-metal or metalloid to those atoms.", "The values leave out spin–orbit coupling.", "The remaining notes are on the crystal's structure and ground state.", "A partly filled 5f shell has several states in r²SCAN, and a calculation can end in one that is up to 0.1 eV per atom above the lowest, with another gap and another ranking of the magnetic orders.", "The ground state's moments on neptunium are the spins alone, without the orbital moments that spin–orbit coupling brings. The real moments on neptunium, and their order, may be quite different, or they may vanish.", "r²SCAN puts the filled 5f levels of neptunium too high and the empty ones too low, so the real gap may be much wider than r²SCAN's.", "With spin–orbit coupling a gap in r²SCAN+rVV10 is usually too narrow, so it needn't be nearer the real one than the gap without.", "r²SCAN+rVV10 can choose the wrong magnetic order, or give one to a crystal that really has none."], "caution": "The crystal's structure or ground state is in some doubt; see the notes after the results.", "structure": {"cell": {"a": 4.049, "b": 13.792, "c": 10.805}, "sites": [["K", "4c", 0, 0.2566, 0.25], ["Zn", "4c", 0, 0.5391, 0.25], ["Np", "4a", 0, 0, 0], ["S", "4c", 0, 0.9376, 0.25], ["S", "8f", 0, 0.371, 0.5716]], "relaxed_in": "r²SCAN+rVV10", "starting_structure": "a calculated one from the Alexandria database"}, "values": {"mean_charges_e": {"K": 0.84, "Zn": 0.83, "Np": 1.87, "S": -1.18}, "mean_basin_volumes_Å3": {"K": 21.3, "Zn": 13.1, "Np": 20.6, "S": 31.9}}, "ground_state": {"method": "r²SCAN+rVV10", "program": "our DFT code", "energy_above_hull_meV_per_atom": 41, "magnetic_order": "ferromagnetic", "kind_of_order_is_decided_in_this_method": false}, "notes_on_the_results": {"notes": ["The remaining notes are on the crystal's structure and ground state.", "The magnetic order is undecided, since the lowest states are too close to rank with confidence.", "The gap depends on the order: in r²SCAN+rVV10 and on the same k-points, another state, with opposed spins and no net moment, has a gap that is 0.08 eV wider."]}, "run_times": {"this_property": ["Our DFT code, r²SCAN+rVV10 single point with Bader charges (12 atoms, 144 k-points, spin-polarised): 94 s on 16 vCPUs (Intel Xeon)."]}}